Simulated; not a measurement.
{"formula": "CaMnIrSi2", "space_group": "I-4m2", "property": "relaxed structure and formation energy", "method": {"name": "r²SCAN", "program": "dft", "known_error": "On magnetic metals in our tests, it missed measured formation enthalpies by 0.08 eV per atom and volumes by 2% on average. Its competing phases and elements may have used one too. Put on one zero, their energies agreed within 0.13 meV per atom in nine of ten, but about one magnetic run in fifty ended in another state."}, "notes": ["A learned potential took the relaxation's first steps, and DFT finished it. No distortion of lower symmetry was looked for, except any that an order of spins or orbitals brings, so the crystal may be unstable against one.", "The values with spin–orbit coupling rest on a further run, with no atom moved and the spins started along c. All the others leave it out.", "The hull is built from a list of measured and predicted phases of these elements, in the same method. Most of those were relaxed by a learned potential and then loosely by DFT, which in a few left the potential's cell as it was.", "In our tests the cohesive energies of 22 transition metals missed by 0.4 eV per atom on average, and a compound carries its elements' errors in proportion.", "The states at the Fermi level are averaged over about 0.1 eV.", "The formation energy is relative to fcc Ca, antiferromagnetic δ-Mn (lower in r²SCAN than its usual form), fcc Ir and diamond Si.", "Our list of phases has no other structure of this formula, so none was compared.", "r²SCAN can give a metal moments that are too large, or that the real one lacks, and can choose the wrong order."], "values": {"formation_energy_eV_per_atom": -0.764, "energy_above_hull_meV_per_atom": 0, "cohesive_energy_eV_per_atom": 5.12, "band_gap_eV": 0.0, "states_at_fermi_level_per_eV_per_atom": 0.28, "unenhanced_sommerfeld_coefficient_mJ_per_K2_per_mol_of_atoms": 0.65, "density_g_per_cm3": 6.9, "volume_Å3_per_atom": 16.52, "magnetic_order": "ferromagnetic", "kind_of_order_is_decided_in_this_method": true, "net_moment_μB_per_formula_unit": 2.68, "formation_energy_with_spin_orbit_eV_per_atom": -0.759, "band_gap_with_spin_orbit_eV": 0.0, "states_at_fermi_level_with_spin_orbit_per_eV_per_atom": 0.28, "dimensions_of_bonding": 3, "is_polar": false, "nearest_neighbours_Å": {"Ir–Si": 2.41, "Mn–Si": 2.41, "Ca–Si": 3.08}, "neighbours": {"Ca": "8 Si at 3.08 Å, 4 Mn at 3.27 Å and 4 Ir at 3.27 Å", "Mn": "4 Si at 2.41 Å, 4 Ir at 2.82 Å and 4 Ca at 3.27 Å", "Ir": "4 Si at 2.41 Å, 4 Mn at 2.82 Å and 4 Ca at 3.27 Å", "Si": "2 Mn at 2.41 Å, 2 Ir at 2.41 Å, 1 Si at 2.49 Å and 4 Ca at 3.08 Å"}, "shortest_distances_of_other_pairs_Å": {"Ca–Ca": 3.99, "Mn–Mn": 3.99, "Ir–Ir": 3.99}, "lowest_mixture_of_other_formulas": [{"formula": "CaIr2Si2", "space_group": "I4/mmm", "share_of_atoms": 0.5, "formation_energy_eV_per_atom": -1.022, "structure_is_by_analogy": true}, {"formula": "CaMn2Si2", "space_group": "I4/mmm", "share_of_atoms": 0.5, "formation_energy_eV_per_atom": -0.491, "structure_is_by_analogy": true}], "energy_above_that_mixture_meV_per_atom": -7}, "structure": {"cell": {"a": 3.988, "c": 10.387}, "sites": [["Ca", "2a", 0, 0, 0], ["Mn", "2c", 0, 0.5, 0.25], ["Ir", "2d", 0, 0.5, 0.75], ["Si", "4e", 0, 0, 0.3803]], "relaxed_in": "r²SCAN", "before_relaxation": {"source": "a calculated one from the Alexandria database", "space_group": "I-4m2", "cell": {"a": 4.015, "c": 10.326}, "sites": [["Ca", "2a", 0, 0, 0], ["Mn", "2c", 0, 0.5, 0.25], ["Ir", "2d", 0, 0.5, 0.75], ["Si", "4e", 0, 0, 0.3791]]}}, "notes_on_the_results": {"notes": ["The relaxed crystal is itself among the listed phases, one from Alexandria."]}, "run_times": {"relaxation_and_ground_state": ["The learned potential PET-OMat, first guess at the structure, which DFT may not use (5 atoms): 10 s on 4 vCPUs (AMD EPYC).", "r²SCAN single point, 8 runs: from 8 s (5 atoms, 512 k-points, light settings) to 41 s (5 atoms, 2,304 k-points, spin-polarised) on 4 vCPUs (AMD EPYC), summing to 2.7 min.", "r²SCAN single point, 4 runs (spin-polarised): from 18 s (10 atoms, 288 k-points, light settings) to 78 s (20 atoms, 576 k-points) on 16 vCPUs (AMD EPYC), summing to 2.4 min.", "r²SCAN relaxation (5 atoms, 512 k-points, spin-polarised, 6 steps): 27 s on 4 vCPUs (AMD EPYC).", "r²SCAN relaxation, 2 runs (spin-polarised, 5 steps): 20 s (10 atoms, 240 k-points) and 39 s (20 atoms, 120 k-points) on 16 vCPUs (AMD EPYC).", "r²SCAN single point with band energies (5 atoms, 2,304 k-points, bands at 284 k-points, spin-polarised): 25 s on 16 vCPUs (AMD EPYC).", "r²SCAN single point with density of states (5 atoms, 243 k-points, 1,944-point k-mesh for the density of states, spin-polarised): 20 s on 4 vCPUs (AMD EPYC).", "r²SCAN+SOC single point with density of states (5 atoms, 243 k-points, 1,944-point k-mesh for the density of states): 37 s on 16 vCPUs (AMD EPYC).", "Together these used 85 vCPU-minutes."]}}